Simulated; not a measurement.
{"formula": "Ca2NpN3", "space_group": "C2/m", "property": "electric field gradients and quadrupole couplings", "method": {"name": "r²SCAN", "program": "dft", "known_error": "In our tests on 74 crystals, none a known magnet or with a U, 83 quadrupole couplings lay typically 10% from the measured ones, but small ones can be far off, and in four salts with nearly degenerate d orbitals Fe's Mössbauer splittings were mostly 1.6 to 3 times too large."}, "notes": ["The gradients are for atoms at rest. Vzz is the tensor's principal value of largest size. A coupling is the size of eQVzz/h, for the isotope's tabulated quadrupole moment Q (Stone, IAEA, INDC(NDS)-0833, 2021). A site's number counts its element's sites in the structure's order.", "Spin–orbit coupling is left out, which can move the gradients at and beside Np. In our tests it moved some heavy elements' by next to nothing, and Bi's in Bi₂Se₃ by over half.", "The gradients are those of the magnetic state, whose order, uneven filling of the orbitals or slight distortion can give a site a gradient or an asymmetry that the structure's symmetry forbids. Where it makes a site's atoms differ, the largest is given. An NQR line leaves out the hyperfine field of that order, which would split it.", "The remaining notes are on the crystal's structure and ground state.", "A partly filled 5f shell has several states in r²SCAN, and a calculation can end in one that is up to 0.1 eV per atom above the lowest, with another gap and another ranking of the magnetic orders. In our tests, r²SCAN's volumes for metals with moments on uranium, plutonium or americium ran from 6% too small to 15% too large.", "The ground state's moments on neptunium are the spins alone, without the orbital moments that spin–orbit coupling brings. The real moments on neptunium, and their order, may be quite different, and in many such metals they vanish.", "DFT can miss strong correlation in the 5f bands of neptunium, so the real states at the Fermi level may be quite different.", "r²SCAN can give a metal moments that are too large, or that the real one lacks, and can choose the wrong order."], "caution": "Some of these results are doubtful; see the notes after them.", "values": {"sites": {"Ca1": {"Vzz_1e21_V_per_m2": -4.85, "asymmetry": 0.27, "isotope": "43Ca", "quadrupole_coupling_size_MHz": 4.78, "highest_NQR_line_MHz": 1.02}, "Ca2": {"Vzz_1e21_V_per_m2": 2.89, "asymmetry": 0.01, "isotope": "43Ca", "quadrupole_coupling_size_MHz": 2.85, "highest_NQR_line_MHz": 0.611}, "Ca3": {"Vzz_1e21_V_per_m2": -2.68, "asymmetry": 0.82, "isotope": "43Ca", "quadrupole_coupling_size_MHz": 2.65, "highest_NQR_line_MHz": 0.526}, "Np": {"Vzz_1e21_V_per_m2": null}, "N1": {"Vzz_1e21_V_per_m2": 0.39, "asymmetry": 0.12, "Vzz_axis": "at 50° to its shortest bond (to Np)", "isotope": "14N", "quadrupole_coupling_size_MHz": 0.193, "highest_NQR_line_MHz": 0.15}, "N2": {"Vzz_1e21_V_per_m2": 0.31, "asymmetry": 0.58, "Vzz_axis": "at 46° to its shortest bond (to Np)", "isotope": "14N", "quadrupole_coupling_size_MHz": 0.155, "highest_NQR_line_MHz": 0.138}}}, "structure": {"cell": {"a": 6.027, "b": 10.442, "c": 5.998, "beta": 109.67}, "sites": [["Ca", "2a", 0, 0, 0], ["Ca", "2d", 0, 0.5, 0.5], ["Ca", "4g", 0, 0.3359, 0], ["Np", "4h", 0, 0.1669, 0.5], ["N", "4i", 0.213, 0, 0.7215], ["N", "8j", 0.2454, 0.1812, 0.284]], "relaxed_in": "r²SCAN", "starting_structure": "a guess, made by putting other elements into another crystal's structure, and relaxing or resizing it with learned potentials"}, "ground_state": {"method": "r²SCAN", "program": "dft", "energy_above_hull_meV_per_atom": 0, "magnetic_order": "ferromagnetic", "kind_of_order_is_decided_in_this_method": false}, "notes_on_the_results": {"notes": ["In 10²¹ V/m², Vzz comes out as +22.7 (asymmetry 0.10) at Np. That isn't given as a value, since the f shell may be partly filled, and this calculation can't be relied on for which of its orbitals are filled.", "By Löwdin's projections, N1's p orbital along the axis of Vzz holds 1.37 electrons, and the two across it 1.38 each on average; N2's p orbital along the axis of Vzz holds 1.36 electrons, and the two across it 1.37 each on average. These counts move charge from anions to cations, so they compare only between sites with like neighbours, and to about 0.03 electron. In our tests an imbalance of under 0.2 electron followed the gradient poorly.", "At Ca1, Ca2 and Ca3, a coarser mesh of k-points may change the gradient by up to a quarter, or by 0.04 × 10²¹ V/m² where it is small.", "Where the asymmetry is near 1, Vzz's sign and axis say little.", "The remaining notes are on the crystal's structure and ground state.", "The magnetic order is undecided, since the lowest states are too close to rank with confidence.", "The ground state's bands, in r²SCAN, touch or overlap only slightly, and that functional can close a real gap.", "Spin–orbit coupling takes the ground state's density of states at the Fermi level from 0.11 to 0.14 per eV per atom."]}, "run_times": {"this_property": ["r²SCAN single point with electric field gradients, 2 runs (12 atoms, spin-polarised): 2.5 min (525 k-points) and 4.0 min (972 k-points) on 16 vCPUs (Intel Xeon).", "r²SCAN single point (12 atoms, 640 k-points, spin-polarised): 60 s on 16 vCPUs (AMD EPYC).", "Together these used 2.0 vCPU-hours."]}}